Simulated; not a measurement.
{"formula": "Zr4As3", "space_group": "I-43d", "property": "relaxed structure and formation energy", "method": {"name": "r²SCAN", "program": "dft", "known_error": "On compounds other than oxides and halides in our tests, it missed measured formation enthalpies by 0.06 eV per atom and volumes by 1.6% on average. Its competing phases and elements may have used any of our builds. Put on one zero, their energies agreed within 0.13 meV per atom in nine of ten, but about one magnetic run in fifty ended in another state."}, "notes": ["A learned potential took the relaxation's first steps, and DFT finished it. No distortion of lower symmetry was looked for, except any that an order of spins or orbitals brings, so the crystal may be unstable against one.", "The hull is built from a list of measured and predicted phases of these elements, in the same method. Most of those were relaxed by a learned potential and then loosely by DFT, which in a few left the potential's cell as it was.", "In our tests the cohesive energies of 22 transition metals missed by 0.4 eV per atom on average, and a compound carries its elements' errors in proportion.", "The states at the Fermi level are averaged over about 0.1 eV.", "The formation energy is relative to ω-Zr (lower in r²SCAN than its usual form) and black As (not its usual form).", "Our list of phases has no other structure of this formula, so none was compared."], "structure": {"cell": {"a": 8.162}, "sites": [["Zr", "16c", 0.0693, 0.0693, 0.0693], ["As", "12a", 0.375, 0, 0.25]], "relaxed_in": "r²SCAN", "before_relaxation": {"source": "a calculated one, made by putting other elements into a structure from the Materials Project or the Crystallography Open Database and relaxing it with the learned potential PET-OMat", "space_group": "I-43d", "cell": {"a": 8.175}, "sites": [["Zr", "16c", 0.0712, 0.0712, 0.0712], ["As", "12a", 0.375, 0, 0.25]]}}, "values": {"formation_energy_eV_per_atom": -1.176, "energy_above_hull_meV_per_atom": 62, "cohesive_energy_eV_per_atom": 5.66, "band_gap_eV": 0.0, "states_at_fermi_level_per_eV_per_atom": 0.62, "unenhanced_sommerfeld_coefficient_mJ_per_K2_per_mol_of_atoms": 1.46, "density_g_per_cm3": 7.2, "volume_Å3_per_atom": 19.42, "magnetic_order": "none", "dimensions_of_bonding": 3, "is_polar": false, "nearest_neighbours_Å": {"Zr–As": 2.71}, "neighbours": {"Zr": "6 As (3 at 2.71 and 3 at 2.95 Å) and 5 Zr (3 at 3.16 and 2 at 3.53 Å) [ZrAs₆ octahedron, angles 81 to 107°]", "As": "8 Zr (4 at 2.71 and 4 at 2.95 Å)"}, "lowest_mixture_of_other_formulas": [{"formula": "Zr3As2", "space_group": "Pnma", "share_of_atoms": 0.714, "formation_energy_eV_per_atom": -1.201, "structure_is_from": "the Materials Project"}, {"formula": "ZrAs", "space_group": "P6_3/mmc", "share_of_atoms": 0.286, "formation_energy_eV_per_atom": -1.332, "structure_is_from": "the Materials Project"}], "energy_above_that_mixture_meV_per_atom": 62}, "notes_on_the_results": {"notes": ["Through its 6 As, Zr shares faces with 5 Zr, edges with 6 Zr, and corners with 15 Zr (Zr–As–Zr 132 to 161°).", "The relaxed crystal is itself among the listed phases, one built by analogy.", "No lower state came from starting with parallel or opposed spins."]}, "run_times": {"relaxation_and_ground_state": ["The learned potential PET-MAD, first guess at the structure, which DFT may not use (14 atoms): 17 s on 4 vCPUs (Intel Xeon).", "r²SCAN single point, 7 runs (14 atoms): from 11 s (108 k-points, light settings) to 45 s (5×5×5 k-mesh, spin-polarised, light settings) on 4 vCPUs, summing to 3.0 min.", "r²SCAN single point, 4 runs: from 6 s (14 atoms, 5×5×5 k-mesh, spin-polarised, light settings) to 18 s (28 atoms, 54 k-points, spin-polarised, light settings) on 16 vCPUs, summing to 36 s.", "r²SCAN single point (14 atoms, 5×5×5 k-mesh, spin-polarised, light settings): 3 s on one H100 GPU.", "r²SCAN relaxation (14 atoms, 6×6×6 k-mesh, 4 steps): 26 s on 4 vCPUs (Intel Xeon 6975P-C).", "r²SCAN single point with band energies, 2 runs (14 atoms, 6×6×6 k-mesh, bands at 50 k-points): 17 to 25 s each on 4 vCPUs (AMD EPYC 9R45).", "Together these used 27 vCPU-minutes and 3 s of an H100."]}}